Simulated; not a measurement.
{"series": "CHCCHC* → CCHC* + CH* on Ir(111)", "what_changes": "the layer that covers the face", "about": "These values are gathered from the members' own records, and the series may have further members that aren't given here. A pair of members is compared in the methods that have both. The methods disagree on it if two put it in opposite orders, each by more than any stated margin, and it's otherwise too close to tell if one is within that margin. Signs are counted likewise. A percentage is null where the mean size is within the margin. Agreement between methods doesn't show that they're right.", "quantities": [{"quantity": "the top above the reactants, in eV", "methods_and_checks": ["Plane-wave PAW DFT. rev-vdW-DF2 made the structures and vibrations, from starts that learned potentials proposed, and r²SCAN+rVV10, optB88-vdW and RPBE are single points on those structures. optB88-vdW is close kin to rev-vdW-DF2, so their agreement shows little. RPBE has no dispersion, so it binds large fragments too weakly, to the slab and to each other. A star marks what is adsorbed. Energies are electronic, with no zero-point energy unless they say so. PET-MAD ran with D3 dispersion. A covered cell keeps its whole layer, and no barrier to getting through that is counted. Against 15 barriers of small molecules on Ru, Rh, Ir and NiAl, derived from measurements (three are those of functionals that match molecular beams, one of them RPBE), the mean absolute error was 0.41 eV (46% of the mean size) in rev-vdW-DF2, 0.50 (55%) in r²SCAN+rVV10, 0.35 (39%) in optB88-vdW and 0.16 (18%) in RPBE. On average rev-vdW-DF2 put the 7 from the gas 0.56 eV (77%) too low, the 5 splittings on the surface 0.29 eV (31%) too low and the 3 recombinations 0.28 eV (22%) too high. In rev-vdW-DF2, 29 differences between them of over 0.2 eV (0.87 on average) were 58% off, and 86% had the right sign. So rev-vdW-DF2 missed our pass mark (0.2 eV and 25%, with differences under 50% off and 85% right in sign). RPBE met it. Trends between faces are barely tested. No measured case had a halogen, a precursor or a large ligand, or was on Mo or a silicide. That check is of clean faces. Among spectators only two values were checked, water's binding among O on Ru and CO's barrier to burning among O on Rh (with 0.44 of a layer, against the measured 0.5), and the mean absolute error was 0.18 eV (20% of the mean size) in rev-vdW-DF2, 0.33 (37%) in r²SCAN+rVV10, 0.18 (21%) in optB88-vdW and 0.27 (30%) in RPBE. These are too few for a pass."], "members": [{"member": "none", "note": "The C–C distance is already 2.21 Å in the minimum before this saddle, which is past what counts as a bond.", "rev-vdW-DF2": 1.3, "r²SCAN+rVV10": 1.34, "optB88-vdW": 1.29, "RPBE": 1.27}, {"member": "O*, 6 in the cell, or 5.8 a nm²", "note": "The C–C distance is already 2.12 Å in the minimum before this saddle, which is past what counts as a bond. Its own record lists doubts. ", "rev-vdW-DF2": 1.66, "r²SCAN+rVV10": 1.69, "optB88-vdW": 1.68, "RPBE": 1.68}], "agreement": {"margin": 0.05, "all methods but RPBE": {"on_each_member's_sign": {"agree": 2, "disagree": 0}, "on_each_pair's_order": {"agree": 1, "disagree": 0}}, "all methods": {"on_each_member's_sign": {"agree": 2, "disagree": 0}, "on_each_pair's_order": {"agree": 1, "disagree": 0}}, "r²SCAN+rVV10 against rev-vdW-DF2": {"on_each_member's_sign": {"agree": 2, "disagree": 0}, "on_each_pair's_order": {"agree": 1, "disagree": 0}, "mean_difference": 0.035, "mean_absolute_difference_as_percent_of_the_mean_size": 2.4, "mean_absolute_difference_in_changes_between_members_as_percent_of_their_mean_size": 2.8}, "optB88-vdW against rev-vdW-DF2": {"on_each_member's_sign": {"agree": 2, "disagree": 0}, "on_each_pair's_order": {"agree": 1, "disagree": 0}, "mean_difference": 0.005, "mean_absolute_difference_as_percent_of_the_mean_size": 1.0, "mean_absolute_difference_in_changes_between_members_as_percent_of_their_mean_size": 8.3}, "RPBE against rev-vdW-DF2": {"on_each_member's_sign": {"agree": 2, "disagree": 0}, "on_each_pair's_order": {"agree": 1, "disagree": 0}, "mean_difference": -0.005, "mean_absolute_difference_as_percent_of_the_mean_size": 1.7, "mean_absolute_difference_in_changes_between_members_as_percent_of_their_mean_size": 13.9}}}]}